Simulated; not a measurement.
{"formula": "VNiSi", "space_group": "P2_1/m", "property": "relaxed structure and formation energy", "method": {"name": "r²SCAN", "program": "dft", "known_error": "On magnetic metals in our tests, it missed measured formation enthalpies by 0.08 eV per atom and volumes by 2% on average. Its competing phases and elements may have used any of our builds. Put on one zero, their energies agreed within 0.13 meV per atom in nine of ten, but about one magnetic run in fifty ended in another state."}, "notes": ["A learned potential took the relaxation's first steps, and DFT finished it. No distortion of lower symmetry was looked for, except any that an order of spins or orbitals brings, so the crystal may be unstable against one.", "The hull is built from a list of measured and predicted phases of these elements, in the same method. Most of those were relaxed by a learned potential and then loosely by DFT, which in a few left the potential's cell as it was.", "In our tests the cohesive energies of 22 transition metals missed by 0.4 eV per atom on average, and a compound carries its elements' errors in proportion.", "The states at the Fermi level are averaged over about 0.1 eV.", "A label such as V1 counts that element's sites, in the structure's order.", "The formation energy is relative to bcc V, ferromagnetic fcc Ni and diamond Si.", "r²SCAN can give a metal moments that are too large, or that the real one lacks, and can choose the wrong order."], "caution": "Some of these results are doubtful; see the notes after them.", "values": {"formation_energy_eV_per_atom": -0.604, "energy_above_hull_meV_per_atom": 12, "cohesive_energy_eV_per_atom": 5.27, "band_gap_eV": 0.0, "states_at_fermi_level_per_eV_per_atom": 0.53, "unenhanced_sommerfeld_coefficient_mJ_per_K2_per_mol_of_atoms": 1.25, "density_g_per_cm3": 6.27, "volume_Å3_per_atom": 12.16, "magnetic_order": "antiferromagnetic", "kind_of_order_is_decided_in_this_method": true, "net_moment_μB_per_formula_unit": 0.0, "dimensions_of_bonding": 3, "is_polar": false, "nearest_neighbours_Å": {"Ni–Si": 2.25, "V–Si": 2.46}, "neighbours": {"V1": "5 Si (1 at 2.47, 2 at 2.53 and 2 at 2.57 Å), 7 Ni at 2.65 to 2.85 Å and 3 V (1 at 3.04, 1 at 3.06 and 1 at 3.16 Å)", "V2": "5 Si (1 at 2.52 and 4 at 2.53 Å), 5 Ni (2 at 2.73, 2 at 2.79 and 1 at 2.82 Å) and 5 V at 3.06 to 3.16 Å", "V3": "5 Si (1 at 2.46, 2 at 2.52 and 2 at 2.54 Å), 6 Ni (3 at 2.70, 2 at 2.81 and 1 at 2.90 Å) and 4 V (1 at 3.04, 2 at 3.08 and 1 at 3.12 Å)", "Ni1": "4 Si (2 at 2.27 and 2 at 2.33 Å), 3 Ni (1 at 2.47 and 2 at 2.55 Å) and 5 V (3 at 2.70 and 2 at 2.73 Å) [distorted cuboctahedron]", "Ni2": "4 Si (2 at 2.26, 1 at 2.29 and 1 at 2.32 Å), 2 Ni at 2.61 Å and 6 V at 2.65 to 2.82 Å [distorted cuboctahedron]", "Ni3": "4 Si (1 at 2.25, 2 at 2.28 and 1 at 2.29 Å), 1 Ni at 2.47 Å and 7 V at 2.73 to 2.90 Å", "Si1": "5 Ni (1 at 2.27, 2 at 2.28 and 2 at 2.33 Å) and 4 V (1 at 2.46, 1 at 2.47 and 2 at 2.54 Å)", "Si2": "3 Ni (1 at 2.25, 1 at 2.27 and 1 at 2.29 Å) and 6 V (2 at 2.52 and 4 at 2.53 Å)", "Si3": "4 Ni (2 at 2.26, 1 at 2.29 and 1 at 2.32 Å) and 5 V (1 at 2.52, 2 at 2.53 and 2 at 2.57 Å)"}, "shortest_distances_of_other_pairs_Å": {"Si–Si": 3.38}, "lowest_mixture_of_other_formulas": [{"formula": "V5Si3", "space_group": "I4/mcm", "share_of_atoms": 0.464, "formation_energy_eV_per_atom": -0.622, "structure_is_from": "the Materials Project"}, {"formula": "Ni2Si", "space_group": "Pnma", "share_of_atoms": 0.326, "formation_energy_eV_per_atom": -0.529, "structure_is_from": "the Materials Project"}, {"formula": "V6Ni16Si7", "space_group": "Fm-3m", "share_of_atoms": 0.21, "formation_energy_eV_per_atom": -0.501, "structure_is_from": "the Materials Project"}], "energy_above_that_mixture_meV_per_atom": -38}, "structure": {"cell": {"a": 5.959, "b": 3.601, "c": 10.199, "beta": 90.16}, "sites": [["V", "2e", 0.0204, 0.25, 0.2103], ["V", "2e", 0.5289, 0.25, 0.1216], ["V", "2e", 0.6569, 0.25, 0.4186], ["Ni", "2e", 0.0049, 0.25, 0.5887], ["Ni", "2e", 0.1436, 0.25, 0.9609], ["Ni", "2e", 0.6396, 0.25, 0.7027], ["Si", "2e", 0.2433, 0.25, 0.4153], ["Si", "2e", 0.2705, 0.25, 0.7492], ["Si", "2e", 0.7618, 0.25, 0.9161]], "relaxed_in": "r²SCAN", "before_relaxation": {"source": "a calculated one from the Alexandria database", "space_group": "P2_1/m", "cell": {"a": 6.023, "b": 3.557, "c": 10.315, "beta": 90.51}, "sites": [["V", "2e", 0.0223, 0.25, 0.2095], ["V", "2e", 0.5289, 0.25, 0.1151], ["V", "2e", 0.6521, 0.25, 0.4209], ["Ni", "2e", 0.0065, 0.25, 0.5883], ["Ni", "2e", 0.1482, 0.25, 0.9588], ["Ni", "2e", 0.6348, 0.25, 0.7028], ["Si", "2e", 0.2407, 0.25, 0.4144], ["Si", "2e", 0.2698, 0.25, 0.7494], ["Si", "2e", 0.7649, 0.25, 0.9135]]}}, "notes_on_the_results": {"notes": ["The crystal lies 12 meV per atom above another structure of this formula, one from the Materials Project in space group Pnma. That structure has a formation energy of −0.617 eV per atom and 12.1 Å³ per atom, and is listed with 12 atoms in its primitive cell. On its own mesh of k-points, that structure's gap is zero in r²SCAN. The Materials Project or the COD lists a sample in that space group.", "In its magnetic order, a distortion shifts atoms by up to 0.01 Å, which is averaged out in the structure that is given."]}, "run_times": {"relaxation_and_ground_state": ["The learned potential PET-OMat, first guess at the structure, which DFT may not use (18 atoms): 12 s on 4 vCPUs (Intel Xeon).", "r²SCAN single point, 2 runs (18 atoms, 48 k-points, spin-polarised): 28 to 33 s each on 4 vCPUs (Intel Xeon).", "r²SCAN single point, 56 runs: from 8 s (18 atoms, 216 k-points, spin-polarised, light settings) to 4.2 min (36 atoms, 240 k-points, spin-polarised) on 16 vCPUs, summing to 45 min.", "r²SCAN relaxation, 6 runs (spin-polarised): from 27 s (36 atoms, 96 k-points, 6 steps) to 3.5 min (36 atoms, 100 k-points, 5 steps) on 16 vCPUs, summing to 8.2 min.", "r²SCAN single point with band energies, 2 runs (36 atoms, 240 k-points, bands at 136 k-points, spin-polarised): 95 s to 2.2 min each on 16 vCPUs (AMD EPYC).", "Together these used 15 vCPU-hours."]}}